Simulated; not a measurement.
{"formula": "C14H17NO2S3", "space_group": "P-1", "property": "relaxed structure and formation energy", "method": {"name": "r²SCAN+rVV10", "program": "dft", "known_error": "On molecular and organic crystals with hydrogen in our tests, none with a Hubbard U, it put 14 formation energies 0.1 eV per atom below their measured enthalpies, and made volumes 5% too small, on average. Its competing phases and elements may have used any of our builds. Put on one zero, their energies agreed within 0.13 meV per atom in nine of ten, but about one magnetic run in fifty ended in another state."}, "notes": ["The hull is built from a list of measured and predicted phases of these elements, in the same method. Most of those were relaxed by a learned potential and then loosely by DFT, which in a few left the potential's cell as it was.", "The formation energy leaves out zero-point energy, which matters with so much hydrogen.", "The cohesive energy is relative to free atoms, and not to free molecules.", "An organic compound can lie far above the hull and still keep, since its bonds change only over high barriers.", "The groups are judged by their atoms' distances, and leave out bonds to metals.", "A label such as C1 counts that element's sites, in the structure's order.", "The formation energy is relative to graphite, H₂ molecules, O₂ molecules, N₂ molecules and orthorhombic S₈.", "Our list of phases has no other structure of this formula, so none was compared.", "In a crystal of molecules, the gap in r²SCAN+rVV10 was typically 35 to 45% narrower than by G₀W₀ in our tests."], "values": {"formation_energy_eV_per_atom": -0.137, "energy_above_hull_meV_per_atom": 175, "cohesive_energy_eV_per_atom": 4.66, "band_gap_eV": 2.89, "gap_is_direct": false, "least_direct_gap_eV": 2.96, "density_g_per_cm3": 1.52, "volume_Å3_per_atom": 9.66, "magnetic_order": "none", "covalent_groups_of_non_metals_per_formula_unit": {"C14H17NO2S3": 1}, "dimensions_of_bonding": 0, "is_polar": false, "nearest_neighbours_Å": {"C–H": 1.08, "C–C": 1.39, "C–N": 1.39, "O–S": 1.43, "C–S": 1.65}, "neighbours": {"C1, C3, C4 and C6": "1 H at 1.08 to 1.09 Å and 2 C at 1.39 to 1.40 Å (C–C–C 119 to 121°)", "C2": "3 C (2 at 1.40 and 1 at 1.49 Å)", "C5": "3 H at 1.09 Å and 1 C at 1.49 Å", "C7": "1 N at 1.39 Å and 2 S at 1.65 and 1.73 Å", "C8": "2 C at 1.39 Å (121° apart) and 1 S at 1.75 Å", "C9, C12, C13 and C14": "2 H at 1.09 to 1.10 Å (106 to 108° apart) and 2 C at 1.51 to 1.53 Å (C–C–C 108 to 114°)", "C10": "1 H at 1.09 Å, 2 C at 1.51 and 1.52 Å (C–C–C 112°) and 1 S at 1.82 Å", "C11": "1 H at 1.10 Å, 1 N at 1.51 Å and 2 C at 1.52 Å", "H1, H2, H3, H4, H5, H6, H7, H8, H9, H10, H11, H12, H13, H14, H15, H16 and H17": "1 C at 1.08 to 1.10 Å", "O1 and O2": "1 S at 1.43 Å", "N": "2 C at 1.39 and 1.51 Å (112° apart) and 1 S at 1.71 Å", "S1": "1 C at 1.65 Å", "S2": "2 C at 1.73 and 1.82 Å (92° apart)", "S3": "2 O at 1.43 Å (119° apart), 1 N at 1.71 Å and 1 C at 1.75 Å"}, "lowest_mixture_of_other_formulas": [{"formula": "C", "share_of_atoms": 0.318}, {"formula": "CH4", "space_group": "I-43m", "share_of_atoms": 0.304, "formation_energy_eV_per_atom": -0.258, "structure_is_from": "the Materials Project"}, {"formula": "(NH4)2S5", "space_group": "P2_1/c", "share_of_atoms": 0.203, "formation_energy_eV_per_atom": -0.3, "structure_is_from": "the Materials Project"}, {"formula": "H2O", "space_group": "R-3", "share_of_atoms": 0.162, "formation_energy_eV_per_atom": -1.067, "structure_is_from": "the Materials Project"}, {"formula": "S", "share_of_atoms": 0.013}], "energy_above_that_mixture_meV_per_atom": 175}, "structure": {"cell": {"a": 8.443, "b": 9.553, "c": 9.601, "alpha": 103.86, "beta": 90.07, "gamma": 107.44}, "sites": [["C", "2i", 0.0114, 0.2604, 0.3809], ["C", "2i", 0.029, 0.1258, 0.2955], ["C", "2i", 0.0767, 0.9483, 0.8296], ["C", "2i", 0.1104, 0.6815, 0.6554], ["C", "2i", 0.1601, 0.0639, 0.3366], ["C", "2i", 0.198, 0.8911, 0.8689], ["C", "2i", 0.2113, 0.458, 0.9205], ["C", "2i", 0.2153, 0.7588, 0.7797], ["C", "2i", 0.3243, 0.6026, 0.3407], ["C", "2i", 0.3415, 0.5575, 0.1805], ["C", "2i", 0.3396, 0.6823, 0.1083], ["C", "2i", 0.4735, 0.7412, 0.4065], ["C", "2i", 0.4869, 0.8685, 0.3326], ["C", "2i", 0.4899, 0.8196, 0.1686], ["H", "2i", 0.0659, 0.0539, 0.8956], ["H", "2i", 0.0928, 0.3185, 0.4785], ["H", "2i", 0.127, 0.579, 0.5887], ["H", "2i", 0.1308, 0.9438, 0.2831], ["H", "2i", 0.1728, 0.0786, 0.453], ["H", "2i", 0.2242, 0.7121, 0.1303], ["H", "2i", 0.2069, 0.6285, 0.359], ["H", "2i", 0.2809, 0.1238, 0.3046], ["H", "2i", 0.2814, 0.9516, 0.9646], ["H", "2i", 0.3225, 0.5096, 0.3888], ["H", "2i", 0.4135, 0.2932, 0.6046], ["H", "2i", 0.3816, 0.9124, 0.3579], ["H", "2i", 0.3958, 0.2085, 0.8599], ["H", "2i", 0.4004, 0.0365, 0.6253], ["H", "2i", 0.4592, 0.5326, 0.163], ["H", "2i", 0.4624, 0.7802, 0.5216], ["H", "2i", 0.4887, 0.9137, 0.1242], ["O", "2i", 0.406, 0.5892, 0.6952], ["O", "2i", 0.4811, 0.1727, 0.1157], ["N", "2i", 0.3236, 0.6034, 0.9503], ["S", "2i", 0.1114, 0.3494, 0.7661], ["S", "2i", 0.1793, 0.3933, 0.0754], ["S", "2i", 0.3814, 0.6968, 0.8184]], "relaxed_in": "r²SCAN+rVV10", "before_relaxation": {"source": "a measured one from the Crystallography Open Database", "space_group": "P-1", "cell": {"a": 8.796, "b": 9.635, "c": 9.714, "alpha": 101.89, "beta": 93.02, "gamma": 107.37}, "sites": [["C", "2i", 0.0126, 0.2526, 0.3753], ["C", "2i", 0.0263, 0.1238, 0.2892], ["C", "2i", 0.0819, 0.9438, 0.8303], ["C", "2i", 0.1078, 0.69, 0.6585], ["C", "2i", 0.1575, 0.062, 0.3262], ["C", "2i", 0.2015, 0.8889, 0.8672], ["C", "2i", 0.2058, 0.4587, 0.9158], ["C", "2i", 0.214, 0.7607, 0.7791], ["C", "2i", 0.3294, 0.5919, 0.3301], ["C", "2i", 0.3357, 0.5518, 0.1738], ["C", "2i", 0.3421, 0.6747, 0.1009], ["C", "2i", 0.4692, 0.7286, 0.3974], ["C", "2i", 0.4834, 0.8544, 0.3238], ["C", "2i", 0.4844, 0.8118, 0.1655], ["H", "2i", 0.079, 0.027, 0.89], ["H", "2i", 0.091, 0.309, 0.461], ["H", "2i", 0.107, 0.594, 0.595], ["H", "2i", 0.127, 0.963, 0.304], ["H", "2i", 0.189, 0.093, 0.422], ["H", "2i", 0.234, 0.693, 0.121], ["H", "2i", 0.241, 0.616, 0.351], ["H", "2i", 0.258, 0.114, 0.287], ["H", "2i", 0.276, 0.94, 0.952], ["H", "2i", 0.331, 0.517, 0.367], ["H", "2i", 0.414, 0.278, 0.605], ["H", "2i", 0.42, 0.917, 0.343], ["H", "2i", 0.426, 0.221, 0.861], ["H", "2i", 0.433, 0.074, 0.638], ["H", "2i", 0.436, 0.531, 0.159], ["H", "2i", 0.454, 0.756, 0.492], ["H", "2i", 0.471, 0.892, 0.122], ["O", "2i", 0.3882, 0.5918, 0.6986], ["O", "2i", 0.4926, 0.1795, 0.1161], ["N", "2i", 0.3185, 0.6017, 0.9469], ["S", "2i", 0.1064, 0.3559, 0.7654], ["S", "2i", 0.1785, 0.394, 0.069], ["S", "2i", 0.3721, 0.6957, 0.8185]]}}, "measured": ["Measured at an unlisted temperature: a = 8.796 Å, b = 9.635 Å, c = 9.714 Å, α = 101.89°, β = 93.02° and γ = 107.37° (Journal of Organic Chemistry, 2008; COD 4023857). The relaxed volume is 6.3% smaller. In the measured cell, the relaxed fractional coordinates put every atom but H within 0.17 Å of its measured place, and every H within 0.38 Å. A measured place of H is often rough, above all where it was found with X-rays, which hardly see H and put it too near the atom that it is bonded to."], "notes_on_the_results": {"notes": ["DFT reaches this structure both by itself and after a learned potential has taken the relaxation's first steps. No distortion of lower symmetry was looked for, except any that an order of spins or orbitals brings, so the crystal may be unstable against one.", "Its volume ends 6% smaller than in the measured structure from which it began. The calculation leaves out thermal and zero-point expansion.", "The strongest bonds, judged by their lengths, form separate C₁₄H₁₇O₂NS₃ groups, and the shortest contact between those is H–H at 2.28 Å. Between atoms other than H it is C–O at 3.24 Å.", "No moments survive from a start with parallel spins.", "The band gap is indirect, from the zone-boundary point k = (0, 0.5, −0.5) to the zone-boundary point k = (0.5, 0, 0). The least direct gap lies at a point near k = (0.25, −0.42, 0.33). Here k is in the reciprocal axes of the conventional cell."]}, "run_times": {"relaxation_and_ground_state": ["The learned potential PET-MAD, first guess at the structure, which DFT may not use (74 atoms): 55 s on 4 vCPUs (AMD EPYC).", "r²SCAN+rVV10 single point, 2 runs (74 atoms, 18 k-points, spin-polarised): 23 to 34 s each on 16 vCPUs (Intel Xeon).", "r²SCAN+rVV10 relaxation, 4 runs (74 atoms): from 20 s (18 k-points, 2 steps) to 54 s (8 k-points, 12 steps) on 16 vCPUs, summing to 2.8 min.", "r²SCAN+rVV10 single point with band energies, 2 runs (74 atoms, 18 k-points): 24 s (bands at 76 k-points) and 26 s (bands at 30 k-points) on 16 vCPUs (Intel Xeon).", "Together these used 76 vCPU-minutes."]}}